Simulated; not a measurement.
{"formula": "DyPaMoO6", "space_group": "P4_2nm", "property": "refractive index and optical absorption", "method": {"name": "r²SCAN by independent particles, moved to HSE06's gap, without excitons, local fields, phonons or spin–orbit coupling", "program": "our DFT code", "known_error": "We have no test on magnets or with 4f electrons held in the core, and in our tests on 54 other crystals with direct gaps over 1.2 eV, it missed the refractive index measured below the gap by 3% on average."}, "notes": ["Spin–orbit coupling, which is left out, may change the gap and this spectrum.", "The onsets share the error of HSE06's gap. In our one test on a magnet of a 4d or 5d metal HSE06's gap was about 2 eV wider than the measured one, and in 44 magnetic insulators of 3d metals it missed by 0.7 eV on average.", "The remaining notes are on the crystal's structure and ground state.", "Few compounds of Pa have been made, so a missing competing phase is likelier than usual.", "Dy is calculated as trivalent, with its 4f electrons held in the core, so their moment and levels are left out. Its PAW file is pslibrary's, regenerated with an added f projector that was set by agreement with VASP.", "The ground state's values with spin–orbit coupling are our DFT code's without it, plus the changes that VASP finds in r²SCAN, since our DFT code can't add it with our PAW files that hold 4f electrons in the core.", "r²SCAN can choose the wrong magnetic order, or give one to a crystal that really has none."], "caution": "Some of these results are doubtful; see the notes after them.", "values": {"refractive_index_at_long_wavelengths": 2.24, "electronic_permittivity": 5.0, "refractive_index_at_589_nm": 2.39, "refractive_index_at_589_nm_by_polarisation": {"across c": 2.38, "along c": 2.49}, "birefringence_at_long_wavelengths": 0.163, "birefringence_at_589_nm": 0.024, "abbe_number": null, "onset_of_direct_absorption_at_1_per_μm_eV": 1.83, "onset_above_band_gap_eV": 0.06, "onset_of_direct_absorption_at_10_per_μm_eV": 1.97, "direct_absorption_at_589_nm_per_μm": 13, "efficiency_of_an_ideal_solar_cell_0.5_μm_thick_by_direct_absorption_percent": 18.7}, "structure": {"cell": {"a": 4.958, "c": 10.17}, "sites": [["Dy", "2a", 0, 0, 0], ["Pa", "2a", 0, 0, 0.335], ["Mo", "2a", 0, 0, 0.6676], ["O", "4c", 0.1827, 0.1827, 0.5108], ["O", "4c", 0.192, 0.192, 0.8233], ["O", "4c", 0.2108, 0.2108, 0.174]], "relaxed_in": "r²SCAN", "starting_structure": "a calculated one from the Alexandria database"}, "ground_state": {"method": "r²SCAN", "program": "our DFT code", "energy_above_hull_meV_per_atom": 198, "magnetic_order_without_4f_moments": "ferromagnetic", "kind_of_order_is_decided_in_this_method": false}, "notes_on_the_results": {"notes": ["Every transition is moved up by 1.28 eV, which makes the least direct gap 1.83 eV, as in HSE06. The band gap in HSE06 is 1.78 eV, and without phonons nothing is absorbed between the two.", "The transition across r²SCAN's least direct gap, at R, is forbidden or nearly so: its Kane energy 2|p|²/m is under 0.01 eV. No transition at that point up to 3.0 eV higher has a mean Kane energy of 1 eV.", "The polarisations' onsets lie close together: their spread, from where one reaches 1 per μm to where all do, is 0.02 eV.", "Up to 9 eV, the mean ε₂, smoothed by 0.1 eV, has peaks of 2.6 at 2.1 eV, 1.5 at 3.4 eV, 1.4 at 4.5 eV and 4.9 at 6.4 eV.", "Light of 589 nm lies above the direct gap, so the index there is the real part of a complex one, which we haven't tested and which can change fast with the wavelength. The mean index doesn't rise from 656 nm to 486, where it is 2.73 and 2.17, so it has no Abbe number.", "Sunlight (AM1.5G) offers 20.3 mA/cm² above the band gap of 1.78 eV, of which a film 500 nm thick on a mirror, with no reflection at its front, absorbs 13.9 by direct transitions. With only the radiative loss of a perfect absorber with that gap, a film's efficiency would be 18.7%. That is as uncertain as the absorption near the edge.", "The shift exceeds the gap that it corrects, so the strength of the absorption near the edge is uncertain. Where that absorption is strong, the index is uncertain too, even at long wavelengths. In a magnet one shift for all transitions is crude, and those within an ion's own shell, which colour many such crystals, are missing. Its magnetic order, with its orbitals, has less symmetry than the given structure, and so adds to any difference between polarisations. Domains, or warmth, would average that part out. With Pa, spin–orbit coupling could lower the edge by anything from almost nothing to about 1.2 eV, and no value from this spectrum is corrected for that. If p, d or f levels of Pa form a band edge, spin–orbit coupling mixes them, which can brighten a weak or forbidden transition, though not one that parity forbids. The 4f electrons of Dy are held in the core, so every transition from or to them is missing, and the real crystal can absorb light below these onsets. r²SCAN misplaces the f levels of Pa, so the transitions from or to them are unreliable.", "The order of its spins splits polarisations that the given structure makes alike, so the spread of the onsets is unsure, and the birefringence may owe something to that order.", "HSE06 can hold up moments and open a false gap in a compound of a 4d or 5d metal that is really a metal, as many ruthenates and molybdates are.", "The remaining notes are on the crystal's structure and ground state.", "The magnetic order is undecided, since an order that lay near or below parallel spins in rougher runs has no final run on this structure.", "A distortion to a lower symmetry strains the crystal by up to 0.6% and shifts atoms by up to 0.05 Å, which is averaged out in the structure that is given.", "The ground state's band edges weren't searched for again with spin–orbit coupling, so its gap with that may be too wide.", "Without a U, the gap in r²SCAN of a compound with moments on an open d shell can be several times too narrow."]}, "run_times": {"this_property": ["Our DFT code, HSE06 single point with band energies (18 atoms, 36 k-points, bands at 11 k-points, spin-polarised): 15 min on 16 vCPUs (Intel Xeon).", "Our DFT code, r²SCAN single point with independent-particle optics, 2 runs (18 atoms, 168 k-points, spin-polarised): 73 s (1 k-point for the optics, 68 empty bands) and 15 min (98 empty bands, k·p interpolation between the k-points) on 16 vCPUs (Intel Xeon).", "Together these used 8.3 vCPU-hours."]}}